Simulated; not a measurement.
{"formula": "BaCa2MgCl8", "space_group": "P2/m", "property": "effective masses", "method": {"name": "r²SCAN+rVV10 without spin–orbit coupling or phonons, as the bare bands' conductivity masses, averaged over each edge's carriers at 300 K", "program": "The DFT code and BoltzTraP2 26.3.1", "known_error": "We have no test on bands as narrow as its holes', whose masses depend strongly on the functional, and whose real carriers often hop as small polarons, while in our tests the electrons' masses of 12 semiconductors were 8% off HSE06's."}, "notes": ["A carrier's mass is the harmonic mean over directions.", "The distance to the next band is the least at one k-point, among the states within 0.1 eV of the edge.", "Coordinates of k are in the reciprocal axes of the conventional cell.", "The remaining notes are on the crystal's structure and ground state.", "The gap of a halide in r²SCAN+rVV10 is typically 25 to 35% too narrow, by our tests."], "values": {"electron_mass_mₑ": 0.61, "electron_masses_by_direction_mₑ": {"along b": 0.55, "at 11° from the normal to the bc plane": 0.59, "at 11° from c": 0.7}, "electron_density_of_states_mass_mₑ": 0.58, "effective_density_of_conduction_states_at_300_K_per_cm3": 1.1e+19, "conduction_bottom_at": "Γ", "distance_to_the_next_conduction_band_eV": 0.41, "hole_mass_mₑ": 6.2, "hole_masses_by_direction_mₑ": {"at 18° from [101]": 2.8, "at 20° from [10−1]": 13, "along b": 18}, "hole_density_of_states_mass_mₑ": 9.1, "effective_density_of_valence_states_at_300_K_per_cm3": 6.9e+20, "valence_top_at": "zone-boundary point k = (0.5, 0, 0)", "distance_to_the_next_valence_band_eV": 0.0}, "structure": {"cell": {"a": 6.209, "b": 8.434, "c": 6.385, "beta": 91.03}, "sites": [["Ba", "1a", 0, 0, 0], ["Ca", "2l", 0.5, 0.2659, 0.5], ["Mg", "1b", 0, 0.5, 0], ["Cl", "2m", 0.2692, 0, 0.6162], ["Cl", "2n", 0.2493, 0.5, 0.6733], ["Cl", "4o", 0.238, 0.2909, 0.155]], "relaxed_in": "r²SCAN+rVV10", "starting_structure": "a calculated one from the Alexandria database"}, "ground_state": {"method": "r²SCAN+rVV10", "program": "dft", "energy_above_hull_meV_per_atom": 72, "magnetic_order": "none"}, "notes_on_the_results": {"notes": ["The valence band comes within 0.02 eV of its top at Γ too."]}, "run_times": {"this_property": ["r²SCAN+rVV10 single point with band energies, 5 runs (12 atoms, 36 k-points): from 5 s (bands at 52 k-points) to 18 s (bands at 320 k-points) on 16 vCPUs, summing to 54 s.", "BoltzTraP2, band interpolation and Boltzmann transport (12 atoms, 7 bands, 563 irreducible k-points): 5 s on 4 vCPUs (AMD EPYC).", "Together these used 15 vCPU-minutes."]}}